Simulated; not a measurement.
{"formula": "CaYBiSe4", "space_group": "P2/m", "property": "electric field gradients and quadrupole couplings", "method": {"name": "r²SCAN+rVV10", "program": "dft", "known_error": "In our tests on 74 crystals, 83 quadrupole couplings of various elements lay typically 10% from the measured ones, and within 25% four times in five, though small ones can be far off."}, "notes": ["The gradients are for atoms at rest. Vzz is the tensor's principal value of largest size. A coupling is the size of eQVzz/h, for the isotope's tabulated quadrupole moment Q (Stone, IAEA, INDC(NDS)-0833, 2021, and for Bi arXiv:2503.19488). A site's number counts its element's sites in the structure's order. The gradients are calculated with harder PAW data than usual, which can change the gradients at elements other than Bi by about a tenth.", "Spin–orbit coupling is left out, which can move the gradients at and beside Bi. In our tests it moved some heavy elements' by next to nothing, and Bi's in Bi₂Se₃ by over half."], "caution": "The crystal's structure or ground state is in some doubt; see the notes after the results.", "structure": {"cell": {"a": 7.087, "b": 4.145, "c": 7.121, "beta": 108.45}, "sites": [["Ca", "1a", 0, 0, 0], ["Y", "1g", 0.5, 0, 0.5], ["Bi", "1f", 0, 0.5, 0.5], ["Se", "2m", 0.2541, 0, 0.7457], ["Se", "2n", 0.262, 0.5, 0.2529]], "relaxed_in": "r²SCAN+rVV10", "starting_structure": "a calculated one, made by putting other elements into a structure from the Materials Project or the Crystallography Open Database and relaxing it with the learned potential PET-OMat"}, "values": {"sites": {"Ca": {"Vzz_1e21_V_per_m2": -1.13, "asymmetry": 0.18, "isotope": "43Ca", "quadrupole_coupling_size_MHz": 1.12, "highest_NQR_line_MHz": 0.239}, "Y": {"Vzz_1e21_V_per_m2": -3.77, "asymmetry": 0.15}, "Bi": {"Vzz_1e21_V_per_m2": 14.2, "asymmetry": 0.09, "Vzz_axis": "towards a neighbouring Se", "isotope": "209Bi", "quadrupole_coupling_size_MHz": 145, "highest_NQR_line_MHz": 24.1}, "Se1": {"Vzz_1e21_V_per_m2": -10.3, "asymmetry": 0.02}, "Se2": {"Vzz_1e21_V_per_m2": 6.79, "asymmetry": 0.05}}}, "ground_state": {"method": "r²SCAN+rVV10", "program": "dft", "energy_above_hull_meV_per_atom": 26, "magnetic_order": "none"}, "notes_on_the_results": {"notes": ["By Löwdin's projections, Bi's p orbital along the axis of Vzz holds 0.73 electrons, and the two across it 0.78 each on average. These counts move charge from anions to cations, so they compare only between sites with like neighbours, and to about 0.03 electron. In our tests an imbalance of under 0.2 electron followed the gradient poorly.", "The remaining notes are on the crystal's structure and ground state.", "Spin–orbit coupling narrows the gap in r²SCAN+rVV10 little, if at all. In our tests on such compounds of Pb, Bi or Po, that gap was typically 20 to 30% narrower than HSE06's, which may itself be too wide."]}, "run_times": {"this_property": ["r²SCAN+rVV10 single point with electric field gradients (7 atoms, 210 k-points, 800 eV cutoff): 54 s on 4 vCPUs (AMD EPYC).", "r²SCAN+rVV10 single point (7 atoms, 210 k-points): 28 s on 4 vCPUs (AMD EPYC).", "Together these used 5.5 vCPU-minutes."]}}